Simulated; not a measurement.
{"material": "amorphous Zr₀.₉Ti₀.₁O₂ on monolayer MoSe₂", "family": "amorphous insulators on monolayer channels", "design": {"channel": "MoSe2", "host": "Zr", "guest": "Ti", "share": 0.1, "nitrogen": 0}, "what": "one cell of amorphous Zr₀.₉Ti₀.₁O₂", "formula": "Ti3Zr30O66", "method": "Quenched from the melt with the learned potential PET-MAD, which also gave the vibrations, and relaxed with its cell in r²SCAN (our DFT code). The gap with vibrations is from one snapshot, so its difference from the gap at rest is noisy. A gap is at Γ. It passes over one filled level for every 20 anions, and up to as many empty ones that are spread over fewer than ten atoms. The optical permittivity is from r²SCAN in VASP.", "check_against_measurements": {"summary": "This method failed its check, against 20 barriers for holes by photoemission on MoS₂ and WS₂ of one or more layers. A change of insulator was 1.31 eV off (root mean square), where 0.5 was allowed and predicting no change gives 1.28. The values were 1.0 eV off, and the worst, one each of TiO₂ and ZnO, 2.5 eV. Three changes of channel on silica were 0.95 eV off, against 0.57. Six conduction edges by internal photoemission were from 0.4 eV too low to 1.4 eV too high. These figures are from before hydrogen was tethered to the anions in the melt. The channel's gap, which the barrier for electrons subtracts, is unchecked, as are the density, the permittivity and the bonds.", "properties": {}}, "caveats": ["By our own rule, a cell is partly crystallised if its cations' strongest Bragg peak is over half a perfect crystal's. Glassy ones have 0.15 to 0.4 of it, and some lie between.", "The hybrid's gaps of these glasses can miss those of real films by about 2 eV either way. Silica's is 9.9 eV against a measured 8.9 (Afanas'ev and Stesmans, 2000)."], "quench_ps": 14.1, "partly_crystallised": false, "density_g_cm3": 5.307, "optical_permittivity_zz": 4.679, "gap_ev": {"r2scan": 4.019, "hse06": 5.262, "dielectric_dependent_pbe0": 5.67, "dielectric_dependent_pbe0_with_vibrations": 5.417}, "cations": {"Ti": {"anions_around": 5.333, "median_bond_angstrom": 1.934}, "Zr": {"anions_around": 6.667, "median_bond_angstrom": 2.138}}, "largest_force_left_ev_angstrom": 0.038, "structure_from_learned_potential": {"lattice_angstrom": [[10.732, 0.0, 0.0], [0.0, 10.732, 0.0], [0.0, 0.0, 10.732]], "sites_fractional": [["O", 0.5635, 0.1105, 0.3591], ["O", 0.0331, 0.605, 0.3355], ["O", 0.4068, 0.0861, 0.9721], ["Ti", 0.5321, 0.5157, 0.1557], ["Zr", 0.6423, 0.4628, 0.4805], ["O", 0.7487, 0.8758, 0.4227], ["Zr", 0.5879, 0.8154, 0.5327], ["Zr", 0.3372, 0.8233, 0.3089], ["O", 0.4027, 0.5925, 0.7738], ["O", 0.948, 0.3851, 0.7165], ["Zr", 0.2223, 0.0325, 0.0439], ["O", 0.7932, 0.5818, 0.4728], ["O", 0.5713, 0.9758, 0.6206], ["Zr", 0.0444, 0.3344, 0.885], ["O", 0.0401, 0.864, 0.3935], ["O", 0.9149, 0.8027, 0.5996], ["O", 0.5223, 0.8256, 0.3525], ["Zr", 0.0715, 0.4041, 0.5725], ["O", 0.2468, 0.6708, 0.9454], ["O", 0.72, 0.4579, 0.6615], ["Zr", 0.8496, 0.6261, 0.673], ["Zr", 0.0951, 0.7586, 0.553], ["O", 0.8403, 0.1279, 0.351], ["O", 0.1304, 0.1593, 0.8923], ["O", 0.4891, 0.865, 0.8743], ["O", 0.702, 0.5942, 0.8664], ["O", 0.1186, 0.1435, 0.1513], ["O", 0.697, 0.4709, 0.0984], ["Zr", 0.5372, 0.0584, 0.8336], ["O", 0.3848, 0.1239, 0.6919], ["Zr", 0.5242, 0.1376, 0.5464], ["O", 0.5405, 0.6241, 0.4986], ["Zr", 0.7882, 0.2645, 0.7018], ["O", 0.9581, 0.4139, 0.2018], ["Ti", 0.8878, 0.5066, 0.3382], ["Zr", 0.3488, 0.3313, 0.313], ["Zr", 0.3237, 0.3092, 0.6876], ["O", 0.2616, 0.6973, 0.4649], ["O", 0.0647, 0.1145, 0.407], ["Zr", 0.1437, 0.5211, 0.1929], ["O", 0.8288, 0.6576, 0.2234], ["O", 0.6912, 0.7405, 0.6772], ["Zr", 0.5085, 0.0943, 0.1373], ["Zr", 0.6565, 0.7824, 0.8607], ["Zr", 0.0028, 0.2283, 0.2604], ["Zr", 0.3095, 0.4893, 0.9424], ["O", 0.6911, 0.3368, 0.8627], ["O", 0.6398, 0.9523, 0.1409], ["O", 0.0224, 0.5865, 0.5938], ["O", 0.339, 0.4826, 0.1588], ["O", 0.352, 0.953, 0.1696], ["O", 0.6457, 0.1283, 0.9844], ["O", 0.102, 0.882, 0.0871], ["O", 0.7117, 0.9586, 0.8514], ["O", 0.3682, 0.2084, 0.1883], ["O", 0.8692, 0.9034, 0.1915], ["Zr", 0.9071, 0.9798, 0.4776], ["Zr", 0.2073, 0.0847, 0.5146], ["O", 0.2115, 0.9192, 0.8789], ["O", 0.5054, 0.4372, 0.3296], ["Zr", 0.012, 0.7788, 0.2245], ["O", 0.1662, 0.3642, 0.307], ["O", 0.8932, 0.1917, 0.8485], ["O", 0.3544, 0.2222, 0.4782], ["O", 0.4945, 0.5209, 0.9838], ["O", 0.3057, 0.9531, 0.4354], ["O", 0.4166, 0.7843, 0.6347], ["O", 0.7437, 0.3936, 0.3313], ["O", 0.8975, 0.4184, 0.9695], ["O", 0.4155, 0.3464, 0.8491], ["O", 0.1483, 0.4219, 0.0244], ["O", 0.929, 0.6677, 0.8452], ["O", 0.6164, 0.1832, 0.7157], ["O", 0.5642, 0.6701, 0.1848], ["O", 0.2107, 0.7082, 0.2228], ["O", 0.9555, 0.3669, 0.4385], ["O", 0.8711, 0.1629, 0.1052], ["Zr", 0.8323, 0.592, 0.0229], ["Zr", 0.5696, 0.4624, 0.8024], ["O", 0.1627, 0.7436, 0.7275], ["O", 0.192, 0.4176, 0.7904], ["O", 0.8825, 0.0996, 0.6272], ["O", 0.0179, 0.6484, 0.0711], ["Zr", 0.7538, 0.2955, 0.0331], ["O", 0.6718, 0.2629, 0.5099], ["Zr", 0.3758, 0.5974, 0.578], ["Zr", 0.0757, 0.7713, 0.9228], ["Zr", 0.803, 0.9931, 0.0281], ["Ti", 0.6998, 0.2191, 0.3364], ["O", 0.2573, 0.4464, 0.5504], ["O", 0.0972, 0.9676, 0.6185], ["O", 0.6294, 0.246, 0.1777], ["O", 0.4843, 0.4137, 0.6213], ["Zr", 0.6972, 0.8066, 0.2438], ["O", 0.7584, 0.7792, 0.0193], ["O", 0.9526, 0.9336, 0.8982], ["Zr", 0.3319, 0.7816, 0.8052], ["Zr", 0.0191, 0.0558, 0.7771], ["O", 0.146, 0.2299, 0.6367]]}, "structure_after_r2scan": {"lattice_angstrom": [[10.793, -0.133, 0.046], [-0.133, 10.633, 0.081], [0.046, 0.081, 10.734]], "sites_fractional": [["O", 0.5627, 0.1068, 0.366], ["O", 0.034, 0.6076, 0.3358], ["O", 0.4089, 0.0865, 0.9733], ["Ti", 0.5321, 0.5172, 0.1516], ["Zr", 0.6424, 0.4626, 0.4796], ["O", 0.7501, 0.8757, 0.421], ["Zr", 0.5893, 0.8199, 0.5315], ["Zr", 0.3384, 0.8219, 0.3091], ["O", 0.4018, 0.5913, 0.7705], ["O", 0.9492, 0.3792, 0.7222], ["Zr", 0.2236, 0.0355, 0.0419], ["O", 0.794, 0.5831, 0.4721], ["O", 0.5694, 0.9796, 0.6216], ["Zr", 0.0429, 0.3333, 0.8922], ["O", 0.0378, 0.8643, 0.3908], ["O", 0.9147, 0.8004, 0.5966], ["O", 0.5222, 0.8267, 0.3522], ["Zr", 0.0698, 0.4037, 0.5765], ["O", 0.2457, 0.6702, 0.9412], ["O", 0.7209, 0.4557, 0.6598], ["Zr", 0.8457, 0.6295, 0.6751], ["Zr", 0.0966, 0.757, 0.549], ["O", 0.8404, 0.1263, 0.3523], ["O", 0.128, 0.1592, 0.8971], ["O", 0.4865, 0.8618, 0.8743], ["O", 0.7083, 0.5932, 0.8592], ["O", 0.1226, 0.1446, 0.1542], ["O", 0.6951, 0.4721, 0.0965], ["Zr", 0.537, 0.0571, 0.8356], ["O", 0.3802, 0.1223, 0.6932], ["Zr", 0.5205, 0.1432, 0.5505], ["O", 0.5443, 0.6247, 0.4998], ["Zr", 0.7882, 0.2625, 0.7041], ["O", 0.959, 0.4149, 0.2042], ["Ti", 0.8871, 0.5076, 0.3395], ["Zr", 0.3482, 0.3325, 0.3101], ["Zr", 0.3195, 0.3065, 0.692], ["O", 0.2614, 0.6914, 0.4637], ["O", 0.0626, 0.1167, 0.4095], ["Zr", 0.1433, 0.5234, 0.1919], ["O", 0.8307, 0.6571, 0.2227], ["O", 0.6904, 0.7456, 0.6771], ["Zr", 0.5097, 0.0907, 0.1383], ["Zr", 0.6522, 0.7794, 0.862], ["Zr", 0.004, 0.2277, 0.2592], ["Zr", 0.3112, 0.4901, 0.9412], ["O", 0.693, 0.3386, 0.8649], ["O", 0.6444, 0.9541, 0.1425], ["O", 0.0198, 0.5855, 0.5966], ["O", 0.3414, 0.4835, 0.1552], ["O", 0.3538, 0.9545, 0.1709], ["O", 0.6462, 0.1287, 0.9841], ["O", 0.1061, 0.8841, 0.0851], ["O", 0.7091, 0.9578, 0.8508], ["O", 0.3752, 0.2096, 0.1889], ["O", 0.8722, 0.9031, 0.1837], ["Zr", 0.9091, 0.9787, 0.4806], ["Zr", 0.2058, 0.0845, 0.5128], ["O", 0.2155, 0.9212, 0.8755], ["O", 0.506, 0.4384, 0.3278], ["Zr", 0.0123, 0.7806, 0.223], ["O", 0.167, 0.3658, 0.3059], ["O", 0.8892, 0.1854, 0.8535], ["O", 0.3514, 0.2218, 0.4768], ["O", 0.4971, 0.5286, 0.9784], ["O", 0.2948, 0.9481, 0.435], ["O", 0.4159, 0.7838, 0.6291], ["O", 0.7431, 0.3947, 0.3314], ["O", 0.8975, 0.4197, 0.9716], ["O", 0.4133, 0.3451, 0.8522], ["O", 0.1483, 0.4224, 0.0263], ["O", 0.9311, 0.6704, 0.8452], ["O", 0.6113, 0.1892, 0.7196], ["O", 0.5645, 0.6718, 0.1844], ["O", 0.2128, 0.7084, 0.2201], ["O", 0.9555, 0.3687, 0.4426], ["O", 0.8737, 0.1664, 0.1059], ["Zr", 0.8342, 0.5941, 0.0209], ["Zr", 0.5711, 0.4579, 0.8014], ["O", 0.1621, 0.7463, 0.7236], ["O", 0.1911, 0.4154, 0.7935], ["O", 0.8804, 0.0992, 0.6295], ["O", 0.0189, 0.6502, 0.0702], ["Zr", 0.7533, 0.2951, 0.0353], ["O", 0.6744, 0.2617, 0.5115], ["Zr", 0.3777, 0.5955, 0.5762], ["Zr", 0.0782, 0.7737, 0.9201], ["Zr", 0.8063, 0.9953, 0.0224], ["Ti", 0.7006, 0.2148, 0.3397], ["O", 0.256, 0.4428, 0.5542], ["O", 0.0903, 0.9663, 0.6164], ["O", 0.6327, 0.242, 0.1817], ["O", 0.4838, 0.4088, 0.6208], ["Zr", 0.6995, 0.8066, 0.2426], ["O", 0.754, 0.7772, 0.0188], ["O", 0.9541, 0.9336, 0.8969], ["Zr", 0.3311, 0.7817, 0.7998], ["Zr", 0.0192, 0.06, 0.7732], ["O", 0.1416, 0.2232, 0.642]]}, "run_times": ["r²SCAN and HSE06 on the channel in our DFT code, 2 runs (3 to 12 atoms): 10 to 58 s each on 16 vCPUs (AMD EPYC).", "melt, quench and vibrations of the glass with PET-MAD, 6 runs (99 atoms): 1,673 to 2,534 s each on 4 vCPUs (AMD EPYC, Intel Xeon).", "r²SCAN relaxation of the glass in our DFT code, 6 runs (99 atoms): 88 to 442 s each on 16 vCPUs (AMD EPYC, Intel Xeon).", "levels of the glass in our DFT code, once with HSE06 and twice with dielectric-dependent PBE0, 6 runs (99 atoms): 208 to 513 s each on 16 vCPUs (AMD EPYC, Intel Xeon).", "melt and quench of the film with PET-MAD, 16 runs (132 atoms): 1,542 to 2,679 s each on 4 vCPUs (AMD EPYC).", "relaxation of the sheet on the film with PET-MAD and D3, 16 runs (168 atoms): 608 to 863 s each on 4 vCPUs (AMD EPYC).", "r²SCAN+rVV10 relaxation of the stack in our DFT code, 16 runs (168 atoms): 90 to 227 s each on 16 vCPUs (AMD EPYC, Intel Xeon)."]}